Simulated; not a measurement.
{"formula": "SrNiP", "space_group": "P6_3/mmc", "property": "relaxed structure and formation energy", "method": {"name": "r²SCAN", "program": "dft", "known_error": "On compounds other than oxides and halides in our tests, it missed measured formation enthalpies by 0.06 eV per atom and volumes by 1.6% on average. Its competing phases and elements may have used any of our builds. Put on one zero, their energies agreed within 0.13 meV per atom in nine of ten, but about one magnetic run in fifty ended in another state."}, "notes": ["A learned potential took the relaxation's first steps, and DFT finished it. No distortion of lower symmetry was looked for, except any that an order of spins or orbitals brings, so the crystal may be unstable against one.", "The hull is built from a list of measured and predicted phases of these elements, in the same method. Most of those were relaxed by a learned potential and then loosely by DFT, which in a few left the potential's cell as it was.", "In our tests the cohesive energies of 22 transition metals missed by 0.4 eV per atom on average, and a compound carries its elements' errors in proportion.", "The states at the Fermi level are averaged over about 0.1 eV.", "The formation energy is relative to fcc Sr (ferromagnetic in r²SCAN, unlike the real metal; the moments lower that metal by about 8 meV per Sr atom), ferromagnetic fcc Ni and black P (measured enthalpies usually start from red P or else from white P, which lies higher)."], "caution": "Some of these results are doubtful; see the notes after them.", "values": {"formation_energy_eV_per_atom": -0.953, "energy_above_hull_meV_per_atom": 53, "cohesive_energy_eV_per_atom": 4.23, "band_gap_eV": 0.0, "states_at_fermi_level_per_eV_per_atom": 0.68, "unenhanced_sommerfeld_coefficient_mJ_per_K2_per_mol_of_atoms": 1.6, "density_g_per_cm3": 4.95, "volume_Å3_per_atom": 19.83, "magnetic_order": "none", "list_of_orders": [{"order": "parallel spins (0.3 μB on Ni)", "energy_meV_per_magnetic_atom": -7.1}, {"order": "spins opposed in half of the Ni–Ni pairs at 5.05 Å (0.2 μB on Ni)", "energy_meV_per_magnetic_atom": -6.8}, {"order": "spins opposed in all of the Ni–Ni pairs at 5.05 Å (0.2 μB on Ni)", "energy_meV_per_magnetic_atom": -6.2}, {"order": "no moments", "energy_meV_per_magnetic_atom": 0}], "dimensions_of_bonding": 3, "is_polar": false, "nearest_neighbours_Å": {"Ni–P": 2.25, "Sr–Ni": 3.19}, "neighbours": {"Sr": "6 Ni at 3.19 Å, 6 P at 3.19 Å and 6 Sr at 3.90 Å [SrP₆ octahedron, angles 75 to 105°]", "Ni": "3 P at 2.25 Å and 6 Sr at 3.19 Å [NiP₃ trigonal plane]", "P": "3 Ni at 2.25 Å and 6 Sr at 3.19 Å [PNi₃Sr₆ tricapped trigonal prism]"}, "shortest_distances_of_other_pairs_Å": {"Ni–Ni": 3.9}, "lowest_mixture_of_other_formulas": [{"formula": "Sr2Ni7P4", "space_group": "Pmn2_1", "share_of_atoms": 0.542, "formation_energy_eV_per_atom": -0.743, "structure_is_by_analogy": true}, {"formula": "Sr3P2", "space_group": "I-42d", "share_of_atoms": 0.417, "formation_energy_eV_per_atom": -1.259, "structure_is_from": "the Materials Project"}, {"formula": "Ni", "share_of_atoms": 0.042}], "energy_above_that_mixture_meV_per_atom": -26}, "structure": {"cell": {"a": 3.899, "c": 9.037}, "sites": [["Sr", "2a", 0, 0, 0], ["Ni", "2c", "1/3", "2/3", 0.25], ["P", "2d", "1/3", "2/3", 0.75]], "relaxed_in": "r²SCAN", "before_relaxation": {"source": "a calculated one from the Alexandria database", "space_group": "P6_3/mmc", "cell": {"a": 3.931, "c": 9.026}, "sites": [["Sr", "2a", 0, 0, 0], ["Ni", "2c", "1/3", "2/3", 0.25], ["P", "2d", "1/3", "2/3", 0.75]]}}, "notes_on_the_results": {"notes": ["Through its 6 P, Sr shares faces with 2 Sr, edges with 6 Sr and 6 Ni, and corners with 12 Sr (Sr–P–Sr 139°) and 6 Ni. Through its 3 P, Ni shares edges with 6 Sr, and corners with 6 Sr and 6 Ni (Ni–P–Ni 120°).", "The crystal lies 53 meV per atom above another structure of this formula, one built by analogy with a form of BaPdP, in space group Cmce. That structure has a formation energy of −1.005 eV per atom and 20.5 Å³ per atom, and is listed with 12 atoms in its primitive cell. On its own mesh of k-points, that structure's gap is zero in r²SCAN.", "This is the lowest state found from eight collinear starts. The list's distances and energies, per Ni, are from rougher runs with fewer k-points, on the structure relaxed from parallel spins. With the two compared states relaxed and with the full k-points, the lowest of them loses its moments."]}, "run_times": {"relaxation_and_ground_state": ["The learned potential PET-OMat, first guess at the structure, which DFT may not use (6 atoms): 7 s on 4 vCPUs (AMD EPYC).", "r²SCAN single point, 13 runs: from 6 s (6 atoms, 324 k-points, light settings) to 33 s (6 atoms, 1,014 k-points, spin-polarised) on 4 vCPUs (Intel Xeon), summing to 3.5 min.", "r²SCAN single point, 5 runs (12 atoms, spin-polarised): from 9 s (200 k-points, light settings) to 22 s (507 k-points) on 16 vCPUs (Intel Xeon), summing to 77 s.", "r²SCAN relaxation, 2 runs (6 atoms, 500 k-points, spin-polarised, 4 steps): 7 to 9 s each on 16 vCPUs (Intel Xeon).", "r²SCAN single point with band energies (6 atoms, 500 k-points, bands at 185 k-points): 11 s on 4 vCPUs (Intel Xeon).", "Together these used 40 vCPU-minutes."]}}